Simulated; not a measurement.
{"formula": "Ba2Pt4AgAs3", "space_group": "P-4m2", "property": "relaxed structure and formation energy", "method": {"name": "r²SCAN", "program": "our DFT code", "known_error": "On compounds other than oxides and halides in our tests, it missed measured formation enthalpies by 0.06 eV per atom and volumes by 1.6% on average. Its competing phases and elements may have used any of our builds. Put on one zero, their energies agreed within 0.13 meV per atom in nine of ten, but about one magnetic run in fifty ended in another state."}, "notes": ["A learned potential took the relaxation's first steps, and DFT finished it. No distortion of lower symmetry was looked for, except any that an order of spins or orbitals brings, so the crystal may be unstable against one.", "The values with spin–orbit coupling rest on a further run, with no atom moved. All the others leave it out. In our tests on six compounds, our DFT code and VASP differed by 0.01 eV per atom on average in the coupling's effect on the formation energy.", "The hull is built from a list of measured and predicted phases of these elements, in the same method. Most of those were relaxed by a learned potential and then loosely by DFT, which in a few left the potential's cell as it was.", "In our tests the cohesive energies of 22 transition metals missed by 0.4 eV per atom on average, and a compound carries its elements' errors in proportion.", "The states at the Fermi level are averaged over about 0.1 eV.", "A label such as Pt1 counts that element's sites, in the structure's order.", "The formation energy is relative to bcc Ba, fcc Pt, fcc Ag and black As (not its usual form).", "Our list of phases has no other structure of this formula, so none was compared."], "structure": {"cell": {"a": 4.572, "c": 10.171}, "sites": [["Ba", "2g", 0, 0.5, 0.2526], ["Pt", "1a", 0, 0, 0], ["Pt", "1b", 0.5, 0.5, 0], ["Pt", "2g", 0, 0.5, 0.6341], ["Ag", "1c", 0.5, 0.5, 0.5], ["As", "1d", 0, 0, 0.5], ["As", "2g", 0, 0.5, 0.8795]], "relaxed_in": "r²SCAN", "before_relaxation": {"source": "a calculated one from the Alexandria database", "space_group": "P-4m2", "cell": {"a": 4.611, "c": 10.264}, "sites": [["Ba", "2g", 0, 0.5, 0.2523], ["Pt", "1a", 0, 0, 0], ["Pt", "1b", 0.5, 0.5, 0], ["Pt", "2g", 0, 0.5, 0.6348], ["Ag", "1c", 0.5, 0.5, 0.5], ["As", "1d", 0, 0, 0.5], ["As", "2g", 0, 0.5, 0.8797]]}}, "values": {"formation_energy_eV_per_atom": -0.728, "energy_above_hull_meV_per_atom": 100, "cohesive_energy_eV_per_atom": 4.56, "band_gap_eV": 0.0, "states_at_fermi_level_per_eV_per_atom": 0.44, "unenhanced_sommerfeld_coefficient_mJ_per_K2_per_mol_of_atoms": 1.05, "density_g_per_cm3": 10.84, "volume_Å3_per_atom": 21.26, "magnetic_order": "none", "formation_energy_with_spin_orbit_eV_per_atom": -0.7, "band_gap_with_spin_orbit_eV": 0.0, "states_at_fermi_level_with_spin_orbit_per_eV_per_atom": 0.44, "dimensions_of_bonding": 3, "is_polar": false, "nearest_neighbours_Å": {"Pt–As": 2.5, "Pt–Ag": 2.66, "Ba–Ag": 3.4}, "neighbours": {"Ba": "2 Ag at 3.40 Å, 6 As (2 at 3.40 and 4 at 3.50 Å) and 8 Pt (4 at 3.43 and 4 at 3.44 Å) [1 more As at 3.79 Å]", "Pt1 and Pt2": "4 As at 2.59 Å, 4 Pt at 3.23 Å and 4 Ba at 3.44 Å [PtAs₄ tetrahedron, angles 103 to 124°]", "Pt3": "3 As (1 at 2.50 and 2 at 2.66 Å), 2 Ag at 2.66 Å and 4 Ba at 3.43 Å", "Ag": "4 Pt at 2.66 Å, 4 As at 3.23 Å and 4 Ba at 3.40 Å", "As1": "4 Pt at 2.66 Å, 4 Ag at 3.23 Å and 4 Ba at 3.40 Å", "As2": "5 Pt (1 at 2.50 and 4 at 2.59 Å) and 4 Ba at 3.50 Å"}, "lowest_mixture_of_other_formulas": [{"formula": "BaPtAs", "space_group": "P2_13", "share_of_atoms": 0.4, "formation_energy_eV_per_atom": -1.157, "structure_is_from": "the Materials Project"}, {"formula": "BaPt4As6", "space_group": "C2/c", "share_of_atoms": 0.267, "formation_energy_eV_per_atom": -0.776, "structure_is_from": "the Materials Project"}, {"formula": "Ba2Pt8As", "space_group": "Amm2", "share_of_atoms": 0.233, "formation_energy_eV_per_atom": -0.677, "structure_is_by_analogy": true}, {"formula": "Ag", "share_of_atoms": 0.1}], "energy_above_that_mixture_meV_per_atom": 100}, "notes_on_the_results": {"notes": ["Through its 6 As, Ba shares faces with 2 Ba, edges with 2 Ba, 9 Pt and 2 Ag, and corners with 8 Ba (Ba–As–Ba 123 to 135°), 10 Pt and 4 Ag. Through their 4 As, Pt1 and Pt2 each share edges with 4 Ba and 4 Pt, and corners with 8 Ba and 8 Pt (Pt–As–Pt 118 to 124°). Through its 3 As, Pt3 shares edges with 5 Ba and 2 Ag, and corners with 2 Ba, 10 Pt (Pt–As–Pt 105 to 118°) and 4 Ag. Through its 4 As, Ag shares edges with 4 Ba, 4 Pt and 4 Ag, and corners with 8 Ba, 8 Pt and 4 Ag (Ag–As–Ag 180°).", "No lower state came from starting with parallel or opposed spins."]}, "run_times": {"relaxation_and_ground_state": ["The learned potential PET-MAD, first guess at the structure, which DFT may not use (10 atoms): 13 s on 4 vCPUs (AMD EPYC).", "Our DFT code, r²SCAN single point, 8 runs: from 14 s (10 atoms, 144 k-points, light settings) to 64 s (20 atoms, 72 k-points, spin-polarised, light settings) on 4 vCPUs (AMD EPYC), summing to 3.6 min.", "Our DFT code, r²SCAN single point, 2 runs (20 atoms, 72 k-points, spin-polarised, light settings): 25 to 28 s each on 16 vCPUs (AMD EPYC).", "Our DFT code, r²SCAN relaxation (10 atoms, 192 k-points, 5 steps): 12 s on 16 vCPUs (AMD EPYC).", "Our DFT code, r²SCAN single point with band energies (10 atoms, 216 k-points, bands at 121 k-points): 15 s on 16 vCPUs (AMD EPYC).", "Our DFT code, r²SCAN single point with density of states (10 atoms, 147 k-points, 1,176-point k-mesh for the density of states): 18 s on 16 vCPUs (AMD EPYC).", "Our DFT code, r²SCAN+SOC single point with density of states (10 atoms, 147 k-points, 1,176-point k-mesh for the density of states): 54 s on 16 vCPUs (AMD EPYC).", "Together these used 56 vCPU-minutes."]}}